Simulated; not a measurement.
{"material": "amorphous Be₂Ga₂O₅ on InP", "family": "amorphous insulators on silicon, germanium and other cubic channels", "design": {"channel": "InP", "host": "Be", "guest": "Ga", "share": 0.5, "nitrogen": 0}, "what": "one periodic stack of amorphous Be₂Ga₂O₅ and InP(001), with two interfaces", "formula": "Be42Ga42In48O117P40", "method": "A stack is periodic, with two abrupt interfaces on InP(001), and has no native oxide, interlayer, hydrogen or fixed charge. Both of the channel's faces end in In. The insulator has just enough extra anions to take the electrons of the faces' cut bonds. The insulator was melted and quenched between the faces by the learned potential PET-MAD, with every mass set to 25 u, under restraints that keep the channel whole, its back bonds free of anions, the anions apart and the film unpolarised. Then r²SCAN relaxed it for up to about eight steps at one k-point, with the channel's inner planes held, and lined up the two sides by the potentials at their atoms. The insulator's edges are medians over 6 cells of the glass alone, which PET-MAD quenched and r²SCAN relaxed. They are from PBE0 with 1/ε∞ of exact exchange, in one snapshot of PET-MAD's zero-point and 300 K vibrations. The channel's edges are HSE06's at r²SCAN's lattice, with the valence edge raised as spin–orbit coupling raises r²SCAN's. The code is our DFT code, but for the channel's lattice and spin–orbit shift and the glass's ε∞, which are VASP's.", "check_against_measurements": {"summary": "This method failed its check, against internal photoemission from one group on 12 channels and photoemission from seven groups on silicon. Between channels, a change in the insulator's conduction edge over the channel's valence edge was 0.68 eV off (root mean square), where 0.5 was allowed and predicting no change gives 0.70. A change of insulator was 0.69 eV off for electrons, against 0.64, and 0.87 for holes, against 0.92. Without silica, both were about twice as far off as predicting no change. Against internal photoemission, the conduction edges of insulators other than silica lay 0.5 eV too low on silicon, on average, and 0.5 eV too high on germanium. Barriers for holes were 0.7 eV too high on average, and Al₂O₃'s and HfO₂'s on silicon 0.9 to 2.3 eV too high. Nine of the alloy channels weren't compared, SiGe among them. The channel's gap, which the barrier for electrons subtracts, is unchecked, as are the density, the permittivity and the bonds.", "properties": {}}, "caveats": ["The potential feels no long-range field, and it sets where the ions near the interface end up, and so the interface's dipole. Melting eight pairs again in r²SCAN moved their mean barriers by up to 0.7 eV, and the standard errors leave that out.", "A stack has a gap if r²SCAN gives it over 0.3 eV at its one k-point. The others are averaged in, and the mean is unsound if they are the majority.", "By our own rule, a cell is partly crystallised if its cations' strongest Bragg peak is over half a perfect crystal's. Glassy ones have 0.15 to 0.4 of it, and some lie between.", "The hybrid's gaps of these glasses can miss those of real films by about 2 eV either way. Silica's is 9.9 eV against a measured 8.9 (Afanas'ev and Stesmans, 2000)."], "this_stack": {"electron_barrier_ev": 1.051, "hole_barrier_ev": 3.578, "r2scan_gap_at_one_k_point_ev": 1.566}, "mean_of_all_stacks": {"electron_barrier_ev": 1.495, "hole_barrier_ev": 3.135, "percent_with_a_gap": 100.0}, "partly_crystallised": false, "strongest_bragg_peak_of_the_cations": 0.123, "mean_atom_of_the_channel_faces": {"bonds_to_insulator_anions": 2.5, "bonds_to_insulator_cations": 0.312, "bonds_along_the_face": 0.0, "share_with_under_four_bonds": 0.0}, "largest_force_left_ev_angstrom": 0.131, "quench_ps": 15.0, "structure_from_learned_potential": {"lattice_angstrom": [[11.81, 0.0, 0.0], [0.0, 11.81, 0.0], [0.0, 0.0, 33.19]], "sites_fractional": [["In", 0.0209, 0.9986, 0.4357], ["In", 0.2654, 0.2431, 0.442], ["In", 0.9742, 0.4628, 0.4444], ["In", 0.2692, 0.7771, 0.4399], ["In", 0.5195, 0.009, 0.4542], ["In", 0.7575, 0.2341, 0.4551], ["In", 0.5184, 0.5164, 0.4451], ["In", 0.7282, 0.7482, 0.4517], ["P", 0.1305, 0.3751, 0.4015], ["P", 0.392, 0.119, 0.4011], ["P", 0.1346, 0.8727, 0.3928], ["P", 0.3824, 0.6326, 0.4013], ["P", 0.6436, 0.3759, 0.406], ["P", 0.8717, 0.122, 0.4001], ["P", 0.6243, 0.879, 0.4029], ["P", 0.8654, 0.6208, 0.4059], ["In", 0.9998, 0.2505, 0.3571], ["In", 0.2612, 0.0091, 0.3545], ["In", 0.9932, 0.7422, 0.357], ["In", 0.2535, 0.5038, 0.3576], ["In", 0.5087, 0.2576, 0.3594], ["In", 0.7485, 0.9992, 0.3561], ["In", 0.5034, 0.7567, 0.3561], ["In", 0.7507, 0.4994, 0.3566], ["P", 0.125, 0.125, 0.3113], ["P", 0.375, 0.375, 0.3113], ["P", 0.125, 0.625, 0.3113], ["P", 0.375, 0.875, 0.3113], ["P", 0.625, 0.125, 0.3113], ["P", 0.875, 0.375, 0.3113], ["P", 0.625, 0.625, 0.3113], ["P", 0.875, 0.875, 0.3113], ["In", 0.0, 0.0, 0.2669], ["In", 0.25, 0.25, 0.2669], ["In", 0.0, 0.5, 0.2669], ["In", 0.25, 0.75, 0.2669], ["In", 0.5, 0.0, 0.2669], ["In", 0.75, 0.25, 0.2669], ["In", 0.5, 0.5, 0.2669], ["In", 0.75, 0.75, 0.2669], ["P", 0.125, 0.375, 0.2224], ["P", 0.375, 0.125, 0.2224], ["P", 0.125, 0.875, 0.2224], ["P", 0.375, 0.625, 0.2224], ["P", 0.625, 0.375, 0.2224], ["P", 0.875, 0.125, 0.2224], ["P", 0.625, 0.875, 0.2224], ["P", 0.875, 0.625, 0.2224], ["In", 0.0, 0.25, 0.1779], ["In", 0.25, 0.0, 0.1779], ["In", 0.0, 0.75, 0.1779], ["In", 0.25, 0.5, 0.1779], ["In", 0.5, 0.25, 0.1779], ["In", 0.75, 0.0, 0.1779], ["In", 0.5, 0.75, 0.1779], ["In", 0.75, 0.5, 0.1779], ["P", 0.125, 0.125, 0.1334], ["P", 0.375, 0.375, 0.1334], ["P", 0.125, 0.625, 0.1334], ["P", 0.375, 0.875, 0.1334], ["P", 0.625, 0.125, 0.1334], ["P", 0.875, 0.375, 0.1334], ["P", 0.625, 0.625, 0.1334], ["P", 0.875, 0.875, 0.1334], ["In", 0.0081, 0.9921, 0.0881], ["In", 0.25, 0.2484, 0.0878], ["In", 0.003, 0.4914, 0.0844], ["In", 0.2552, 0.7449, 0.0898], ["In", 0.504, 0.9974, 0.0898], ["In", 0.7513, 0.2514, 0.0862], ["In", 0.5089, 0.4897, 0.0883], ["In", 0.7591, 0.7429, 0.0882], ["P", 0.1287, 0.3588, 0.0366], ["P", 0.3869, 0.1287, 0.0477], ["P", 0.1501, 0.8803, 0.0456], ["P", 0.3787, 0.6111, 0.0461], ["P", 0.6267, 0.374, 0.0368], ["P", 0.8802, 0.1203, 0.0443], ["P", 0.6348, 0.8753, 0.0463], ["P", 0.8786, 0.6231, 0.0381], ["In", 0.0161, 0.2064, 0.9907], ["In", 0.292, 0.0144, 0.9922], ["In", 0.0525, 0.7278, 0.0062], ["In", 0.2735, 0.4817, 0.9963], ["In", 0.5041, 0.2318, 0.9922], ["In", 0.7581, 0.9942, 0.9972], ["In", 0.4964, 0.7533, 0.0091], ["In", 0.7224, 0.5285, 0.9907], ["O", 0.6795, 0.7639, 0.5517], ["O", 0.8416, 0.2554, 0.7539], ["Be", 0.0941, 0.2873, 0.9059], ["O", 0.7124, 0.3437, 0.8621], ["Be", 0.649, 0.638, 0.5312], ["Be", 0.9277, 0.8677, 0.6419], ["O", 0.1241, 0.1372, 0.4604], ["O", 0.163, 0.6115, 0.9761], ["Ga", 0.0206, 0.732, 0.4956], ["Be", 0.8573, 0.0549, 0.9136], ["O", 0.517, 0.3639, 0.7069], ["Ga", 0.3428, 0.1632, 0.5464], ["O", 0.5095, 0.8394, 0.9212], ["Ga", 0.291, 0.4557, 0.6445], ["Ga", 0.8272, 0.7175, 0.56], ["Ga", 0.0659, 0.6556, 0.6127], ["O", 0.75, 0.8855, 0.4933], ["Be", 0.8061, 0.8473, 0.8602], ["Ga", 0.9847, 0.635, 0.8688], ["O", 0.3633, 0.9031, 0.4663], ["Ga", 0.4395, 0.3451, 0.9121], ["O", 0.3802, 0.7379, 0.7044], ["O", 0.4698, 0.9061, 0.5878], ["O", 0.1324, 0.1768, 0.8874], ["Ga", 0.6189, 0.4414, 0.8349], ["O", 0.8901, 0.9398, 0.6047], ["O", 0.9414, 0.2831, 0.8277], ["O", 0.531, 0.9383, 0.5155], ["Be", 0.2377, 0.3731, 0.7961], ["O", 0.8401, 0.9912, 0.7466], ["O", 0.3227, 0.2566, 0.504], ["O", 0.0982, 0.8741, 0.7813], ["Ga", 0.4001, 0.7277, 0.8159], ["Be", 0.6531, 0.4616, 0.5693], ["O", 0.0438, 0.798, 0.6349], ["O", 0.3692, 0.471, 0.527], ["Be", 0.286, 0.4382, 0.5608], ["O", 0.916, 0.624, 0.5963], ["Ga", 0.962, 0.8002, 0.7944], ["Ga", 0.1373, 0.8392, 0.7283], ["Be", 0.897, 0.8893, 0.7184], ["O", 0.1867, 0.5873, 0.6434], ["O", 0.6386, 0.1489, 0.7208], ["O", 0.4416, 0.9411, 0.6672], ["Be", 0.1578, 0.9666, 0.8046], ["Be", 0.5805, 0.8126, 0.753], ["O", 0.9122, 0.0468, 0.9561], ["Ga", 0.6455, 0.7657, 0.9286], ["Be", 0.6675, 0.8894, 0.5311], ["Be", 0.0875, 0.6013, 0.9387], ["O", 0.1601, 0.3802, 0.8786], ["Ga", 0.1963, 0.1862, 0.6454], ["O", 0.3322, 0.4294, 0.8275], ["O", 0.3245, 0.7752, 0.5501], ["Be", 0.2074, 0.0361, 0.5827], ["Ga", 0.2741, 0.0652, 0.7298], ["Ga", 0.7525, 0.4865, 0.6574], ["O", 0.8273, 0.1899, 0.6055], ["O", 0.2943, 0.0157, 0.5453], ["Ga", 0.6006, 0.2266, 0.5295], ["Be", 0.246, 0.6679, 0.8857], ["Be", 0.4674, 0.4636, 0.5597], ["O", 0.6741, 0.993, 0.5657], ["O", 0.8446, 0.8794, 0.8158], ["O", 0.5744, 0.0522, 0.8765], ["O", 0.9299, 0.4207, 0.564], ["Be", 0.3844, 0.8224, 0.9368], ["O", 0.6392, 0.1004, 0.9716], ["O", 0.1374, 0.4737, 0.8004], ["O", 0.8424, 0.8565, 0.6763], ["Ga", 0.008, 0.1797, 0.4932], ["Ga", 0.6351, 0.1288, 0.9177], ["O", 0.9243, 0.307, 0.4723], ["O", 0.3952, 0.3836, 0.9639], ["Be", 0.2645, 0.4618, 0.8657], ["Be", 0.6068, 0.6943, 0.8336], ["O", 0.6655, 0.7968, 0.8669], ["Be", 0.3895, 0.6261, 0.7281], ["O", 0.3313, 0.6167, 0.7727], ["Be", 0.678, 0.3634, 0.9091], ["Ga", 0.8725, 0.273, 0.5581], ["O", 0.3699, 0.8534, 0.9811], ["O", 0.9461, 0.8098, 0.5414], ["O", 0.3664, 0.4436, 0.5974], ["O", 0.2709, 0.917, 0.711], ["O", 0.0189, 0.6696, 0.8151], ["O", 0.824, 0.1146, 0.8118], ["Ga", 0.0427, 0.3982, 0.8356], ["O", 0.2395, 0.0367, 0.633], ["Be", 0.9181, 0.2013, 0.7894], ["Ga", 0.9142, 0.4447, 0.9235], ["O", 0.9066, 0.1355, 0.6866], ["Ga", 0.8502, 0.3945, 0.7315], ["O", 0.4963, 0.1379, 0.5577], ["Be", 0.4437, 0.5584, 0.8785], ["Ga", 0.3795, 0.2929, 0.7112], ["Be", 0.1132, 0.2693, 0.5757], ["O", 0.6549, 0.0137, 0.6493], ["O", 0.133, 0.6348, 0.5619], ["Ga", 0.3745, 0.8991, 0.5212], ["Ga", 0.4098, 0.4678, 0.7805], ["O", 0.2262, 0.0602, 0.782], ["O", 0.943, 0.4826, 0.8683], ["O", 0.4114, 0.8802, 0.8386], ["Ga", 0.3126, 0.6858, 0.6572], ["O", 0.3476, 0.2421, 0.8864], ["Be", 0.5049, 0.4946, 0.6933], ["O", 0.5825, 0.2795, 0.9261], ["O", 0.8432, 0.3665, 0.6747], ["O", 0.1615, 0.396, 0.5601], ["O", 0.1625, 0.145, 0.7013], ["O", 0.1877, 0.2618, 0.8155], ["O", 0.9076, 0.7682, 0.7431], ["O", 0.599, 0.1643, 0.4768], ["O", 0.4212, 0.6956, 0.6176], ["Be", 0.5393, 0.0049, 0.5592], ["O", 0.7614, 0.8355, 0.957], ["O", 0.1754, 0.7409, 0.4934], ["O", 0.4042, 0.1365, 0.7145], ["O", 0.5156, 0.9119, 0.7345], ["O", 0.2864, 0.3094, 0.6649], ["Ga", 0.6478, 0.598, 0.7598], ["O", 0.2889, 0.0202, 0.9016], ["O", 0.0284, 0.1433, 0.7711], ["O", 0.3203, 0.552, 0.8921], ["Be", 0.83, 0.9953, 0.7941], ["O", 0.2666, 0.8287, 0.6303], ["O", 0.6739, 0.5815, 0.8153], ["Be", 0.2191, 0.712, 0.5365], ["O", 0.6403, 0.761, 0.6399], ["Ga", 0.8094, 0.2225, 0.8513], ["O", 0.5048, 0.559, 0.7392], ["O", 0.6066, 0.6525, 0.9652], ["O", 0.1195, 0.6819, 0.7347], ["Ga", 0.5631, 0.8991, 0.6311], ["O", 0.6141, 0.6335, 0.4832], ["O", 0.9585, 0.4928, 0.7444], ["Be", 0.3536, 0.1295, 0.9129], ["O", 0.1074, 0.9448, 0.5809], ["Ga", 0.539, 0.9062, 0.8707], ["O", 0.5486, 0.7514, 0.7923], ["O", 0.3979, 0.1293, 0.9556], ["Ga", 0.0257, 0.0862, 0.7192], ["Ga", 0.7643, 0.0386, 0.6077], ["Be", 0.3669, 0.3785, 0.4954], ["Be", 0.8762, 0.9159, 0.4918], ["Ga", 0.8937, 0.8324, 0.9267], ["O", 0.7613, 0.4329, 0.9365], ["O", 0.39, 0.3949, 0.4515], ["Ga", 0.7861, 0.1289, 0.7255], ["Ga", 0.9177, 0.2468, 0.6473], ["O", 0.0276, 0.9333, 0.706], ["O", 0.7729, 0.5762, 0.5404], ["O", 0.0183, 0.8499, 0.958], ["Be", 0.225, 0.2563, 0.8627], ["O", 0.7452, 0.4568, 0.6031], ["O", 0.008, 0.5695, 0.496], ["O", 0.0005, 0.3147, 0.9366], ["Ga", 0.9598, 0.6314, 0.7239], ["O", 0.7571, 0.2423, 0.5238], ["O", 0.6701, 0.7328, 0.7314], ["O", 0.1231, 0.0643, 0.975], ["O", 0.7054, 0.4581, 0.7378], ["O", 0.0627, 0.2593, 0.6265], ["O", 0.15, 0.9641, 0.8505], ["Be", 0.0269, 0.982, 0.9642], ["O", 0.943, 0.8282, 0.4626], ["Be", 0.8427, 0.5141, 0.5766], ["O", 0.2485, 0.714, 0.8341], ["Be", 0.5974, 0.3787, 0.744], ["O", 0.5483, 0.3868, 0.7889], ["Be", 0.3776, 0.8027, 0.5926], ["O", 0.4911, 0.6532, 0.8537], ["O", 0.016, 0.2156, 0.5467], ["O", 0.7887, 0.1619, 0.9017], ["O", 0.9368, 0.0352, 0.4922], ["O", 0.8456, 0.9452, 0.8909], ["Be", 0.1457, 0.1643, 0.7904], ["O", 0.3124, 0.3663, 0.754], ["O", 0.9605, 0.5774, 0.9448], ["O", 0.2211, 0.187, 0.5828], ["O", 0.2937, 0.7787, 0.9077], ["Ga", 0.5607, 0.6343, 0.6193], ["Ga", 0.1676, 0.629, 0.7918], ["O", 0.566, 0.567, 0.5687], ["Be", 0.1441, 0.875, 0.6181], ["O", 0.5714, 0.3724, 0.5491], ["Ga", 0.279, 0.8872, 0.8692], ["Ga", 0.0548, 0.4983, 0.5432], ["Be", 0.9849, 0.9107, 0.5721], ["O", 0.525, 0.454, 0.8821], ["O", 0.1188, 0.6383, 0.8959], ["O", 0.374, 0.5354, 0.6826], ["O", 0.6013, 0.5371, 0.6617], ["Ga", 0.5414, 0.0443, 0.7023], ["O", 0.8768, 0.7391, 0.882], ["Be", 0.4093, 0.8659, 0.7082], ["Be", 0.1752, 0.0584, 0.8827], ["O", 0.8342, 0.6105, 0.6812], ["Ga", 0.7431, 0.7405, 0.6823], ["Be", 0.3109, 0.9428, 0.6526]]}, "structure_after_r2scan": {"lattice_angstrom": [[11.81, 0.0, 0.0], [0.0, 11.81, 0.0], [0.0, 0.0, 33.19]], "sites_fractional": [["In", 0.0142, 0.0031, 0.4353], ["In", 0.2594, 0.2462, 0.4419], ["In", 0.9691, 0.466, 0.4435], ["In", 0.2623, 0.777, 0.44], ["In", 0.5132, 0.0072, 0.4548], ["In", 0.7491, 0.2384, 0.4543], ["In", 0.5149, 0.5212, 0.4457], ["In", 0.7258, 0.7498, 0.4525], ["P", 0.1274, 0.3784, 0.4017], ["P", 0.3881, 0.1206, 0.4021], ["P", 0.1286, 0.8742, 0.3934], ["P", 0.3791, 0.6352, 0.4014], ["P", 0.6382, 0.3788, 0.4061], ["P", 0.8661, 0.1257, 0.3998], ["P", 0.6222, 0.8801, 0.4037], ["P", 0.8611, 0.6221, 0.4058], ["In", 0.9992, 0.2508, 0.357], ["In", 0.2598, 0.0079, 0.3549], ["In", 0.9913, 0.741, 0.3569], ["In", 0.2533, 0.5041, 0.3573], ["In", 0.5064, 0.2565, 0.3594], ["In", 0.7473, 0.998, 0.3559], ["In", 0.5031, 0.757, 0.3561], ["In", 0.7495, 0.4985, 0.3563], ["P", 0.125, 0.125, 0.3113], ["P", 0.375, 0.375, 0.3113], ["P", 0.125, 0.625, 0.3113], ["P", 0.375, 0.875, 0.3113], ["P", 0.625, 0.125, 0.3113], ["P", 0.875, 0.375, 0.3113], ["P", 0.625, 0.625, 0.3113], ["P", 0.875, 0.875, 0.3113], ["In", 0.0, 0.0, 0.2669], ["In", 0.25, 0.25, 0.2669], ["In", 0.0, 0.5, 0.2669], ["In", 0.25, 0.75, 0.2669], ["In", 0.5, 0.0, 0.2669], ["In", 0.75, 0.25, 0.2669], ["In", 0.5, 0.5, 0.2669], ["In", 0.75, 0.75, 0.2669], ["P", 0.125, 0.375, 0.2224], ["P", 0.375, 0.125, 0.2224], ["P", 0.125, 0.875, 0.2224], ["P", 0.375, 0.625, 0.2224], ["P", 0.625, 0.375, 0.2224], ["P", 0.875, 0.125, 0.2224], ["P", 0.625, 0.875, 0.2224], ["P", 0.875, 0.625, 0.2224], ["In", 0.0, 0.25, 0.1779], ["In", 0.25, 0.0, 0.1779], ["In", 0.0, 0.75, 0.1779], ["In", 0.25, 0.5, 0.1779], ["In", 0.5, 0.25, 0.1779], ["In", 0.75, 0.0, 0.1779], ["In", 0.5, 0.75, 0.1779], ["In", 0.75, 0.5, 0.1779], ["P", 0.125, 0.125, 0.1334], ["P", 0.375, 0.375, 0.1334], ["P", 0.125, 0.625, 0.1334], ["P", 0.375, 0.875, 0.1334], ["P", 0.625, 0.125, 0.1334], ["P", 0.875, 0.375, 0.1334], ["P", 0.625, 0.625, 0.1334], ["P", 0.875, 0.875, 0.1334], ["In", 0.0041, 0.9956, 0.0884], ["In", 0.2471, 0.2517, 0.0884], ["In", 0.9989, 0.4949, 0.0848], ["In", 0.2515, 0.7483, 0.0896], ["In", 0.5013, 0.9993, 0.0902], ["In", 0.7474, 0.2546, 0.0864], ["In", 0.5059, 0.4917, 0.0881], ["In", 0.7558, 0.7452, 0.0884], ["P", 0.1238, 0.3626, 0.0374], ["P", 0.3792, 0.1276, 0.0482], ["P", 0.1448, 0.8841, 0.0452], ["P", 0.3721, 0.6124, 0.0459], ["P", 0.6205, 0.3741, 0.0363], ["P", 0.8729, 0.1212, 0.0444], ["P", 0.629, 0.8759, 0.0462], ["P", 0.8716, 0.6244, 0.0381], ["In", 0.0096, 0.2121, 0.9936], ["In", 0.279, 0.016, 0.9929], ["In", 0.0412, 0.7339, 0.0067], ["In", 0.2625, 0.4879, 0.996], ["In", 0.4912, 0.2323, 0.993], ["In", 0.7478, 0.9982, 0.9974], ["In", 0.4881, 0.7558, 0.0093], ["In", 0.7129, 0.5309, 0.9911], ["O", 0.6674, 0.7719, 0.5553], ["O", 0.8139, 0.2538, 0.7513], ["Be", 0.0774, 0.2902, 0.9073], ["O", 0.6935, 0.3449, 0.8628], ["Be", 0.642, 0.6453, 0.5321], ["Be", 0.9168, 0.8681, 0.6418], ["O", 0.117, 0.1402, 0.4607], ["O", 0.1463, 0.6138, 0.9763], ["Ga", 0.0097, 0.7374, 0.4954], ["Be", 0.8407, 0.0579, 0.913], ["O", 0.4986, 0.3661, 0.7092], ["Ga", 0.3298, 0.1712, 0.5457], ["O", 0.4924, 0.8403, 0.9218], ["Ga", 0.2776, 0.4588, 0.645], ["Ga", 0.8186, 0.7301, 0.5617], ["Ga", 0.0537, 0.6592, 0.6131], ["O", 0.7369, 0.8891, 0.495], ["Be", 0.7851, 0.8502, 0.8604], ["Ga", 0.9629, 0.6354, 0.8701], ["O", 0.3562, 0.9042, 0.466], ["Ga", 0.4239, 0.3453, 0.913], ["O", 0.3655, 0.7405, 0.7044], ["O", 0.442, 0.9196, 0.5976], ["O", 0.1135, 0.1804, 0.8876], ["Ga", 0.5988, 0.4446, 0.8373], ["O", 0.8815, 0.9397, 0.6039], ["O", 0.9161, 0.2875, 0.8253], ["O", 0.5154, 0.9409, 0.5193], ["Be", 0.2152, 0.3809, 0.7969], ["O", 0.8194, 0.9915, 0.7452], ["O", 0.3088, 0.2669, 0.5043], ["O", 0.0703, 0.8788, 0.7842], ["Ga", 0.3799, 0.7306, 0.8168], ["Be", 0.632, 0.4603, 0.5715], ["O", 0.0359, 0.8022, 0.6355], ["O", 0.3519, 0.4815, 0.5274], ["Be", 0.2704, 0.4444, 0.5612], ["O", 0.9027, 0.6304, 0.5986], ["Ga", 0.937, 0.8005, 0.7961], ["Ga", 0.1168, 0.8408, 0.7322], ["Be", 0.8809, 0.8892, 0.7186], ["O", 0.1736, 0.5912, 0.6439], ["O", 0.6154, 0.1453, 0.7211], ["O", 0.4333, 0.9508, 0.6722], ["Be", 0.1306, 0.971, 0.8074], ["Be", 0.5611, 0.8143, 0.7555], ["O", 0.8965, 0.0476, 0.9548], ["Ga", 0.6306, 0.7688, 0.9287], ["Be", 0.6545, 0.894, 0.5328], ["Be", 0.0688, 0.6045, 0.9395], ["O", 0.1405, 0.3831, 0.8797], ["Ga", 0.1875, 0.1882, 0.6448], ["O", 0.3081, 0.4346, 0.8287], ["O", 0.3139, 0.7802, 0.5505], ["Be", 0.1998, 0.044, 0.5824], ["Ga", 0.2471, 0.0645, 0.7327], ["Ga", 0.7394, 0.4904, 0.6558], ["O", 0.818, 0.1958, 0.6031], ["O", 0.2821, 0.023, 0.5439], ["Ga", 0.5875, 0.2349, 0.5277], ["Be", 0.2253, 0.6722, 0.8872], ["Be", 0.4501, 0.4712, 0.5598], ["O", 0.6621, 0.002, 0.5648], ["O", 0.8176, 0.8806, 0.8152], ["O", 0.5533, 0.0534, 0.8771], ["O", 0.9171, 0.4299, 0.5632], ["Be", 0.3682, 0.8235, 0.9379], ["O", 0.6248, 0.1007, 0.9721], ["O", 0.1153, 0.4787, 0.8008], ["O", 0.8314, 0.8537, 0.6761], ["Ga", 0.9992, 0.1851, 0.4923], ["Ga", 0.6162, 0.1274, 0.9184], ["O", 0.9169, 0.3113, 0.4711], ["O", 0.3807, 0.3845, 0.9644], ["Be", 0.2431, 0.4657, 0.8675], ["Be", 0.5867, 0.6962, 0.8355], ["O", 0.6464, 0.7989, 0.8675], ["Be", 0.3744, 0.6298, 0.7289], ["O", 0.3145, 0.6223, 0.7735], ["Be", 0.6693, 0.3554, 0.9108], ["Ga", 0.8608, 0.2825, 0.5563], ["O", 0.3579, 0.8541, 0.9822], ["O", 0.9442, 0.8119, 0.543], ["O", 0.352, 0.4453, 0.5975], ["O", 0.2547, 0.9123, 0.7231], ["O", 0.9958, 0.6702, 0.8161], ["O", 0.8027, 0.1159, 0.8106], ["Ga", 0.0223, 0.3976, 0.8352], ["O", 0.2511, 0.0485, 0.63], ["Be", 0.8916, 0.2049, 0.7871], ["Ga", 0.8996, 0.444, 0.9247], ["O", 0.8874, 0.1363, 0.6844], ["Ga", 0.8278, 0.3948, 0.7308], ["O", 0.4835, 0.1467, 0.5568], ["Be", 0.4215, 0.5619, 0.8798], ["Ga", 0.3593, 0.2988, 0.7137], ["Be", 0.0996, 0.2745, 0.5753], ["O", 0.6611, 0.0172, 0.6479], ["O", 0.1227, 0.6393, 0.5626], ["Ga", 0.3594, 0.9036, 0.5208], ["Ga", 0.3896, 0.4736, 0.7827], ["O", 0.1957, 0.0671, 0.7849], ["O", 0.9258, 0.4817, 0.8694], ["O", 0.3906, 0.8826, 0.8392], ["Ga", 0.2991, 0.6904, 0.6575], ["O", 0.3281, 0.2452, 0.8868], ["Be", 0.49, 0.4965, 0.6941], ["O", 0.567, 0.2795, 0.9261], ["O", 0.8263, 0.3686, 0.6736], ["O", 0.1471, 0.4014, 0.5607], ["O", 0.1445, 0.1393, 0.6991], ["O", 0.1607, 0.2703, 0.816], ["O", 0.8885, 0.7683, 0.7438], ["O", 0.5914, 0.1639, 0.4767], ["O", 0.4054, 0.6919, 0.6168], ["Be", 0.5305, 0.0202, 0.5581], ["O", 0.7449, 0.8417, 0.9563], ["O", 0.1651, 0.747, 0.4938], ["O", 0.3774, 0.1428, 0.7225], ["O", 0.4876, 0.9125, 0.7411], ["O", 0.2721, 0.3124, 0.666], ["Ga", 0.6294, 0.6028, 0.7619], ["O", 0.2706, 0.024, 0.9021], ["O", 0.0047, 0.154, 0.7684], ["O", 0.2984, 0.5564, 0.8938], ["Be", 0.8072, 0.9965, 0.7929], ["O", 0.26, 0.834, 0.6297], ["O", 0.6543, 0.5841, 0.8177], ["Be", 0.2082, 0.7156, 0.5367], ["O", 0.6222, 0.7644, 0.6428], ["Ga", 0.7883, 0.2231, 0.8504], ["O", 0.4886, 0.5631, 0.7396], ["O", 0.597, 0.6542, 0.965], ["O", 0.0995, 0.6836, 0.7373], ["Ga", 0.5593, 0.9098, 0.6352], ["O", 0.6075, 0.6398, 0.4844], ["O", 0.939, 0.49, 0.744], ["Be", 0.3362, 0.1327, 0.9131], ["O", 0.1001, 0.9534, 0.5841], ["Ga", 0.5187, 0.9073, 0.8714], ["O", 0.531, 0.7507, 0.7941], ["O", 0.3834, 0.1317, 0.9554], ["Ga", 0.0051, 0.0892, 0.7177], ["Ga", 0.7589, 0.043, 0.6056], ["Be", 0.355, 0.3883, 0.4957], ["Be", 0.8607, 0.926, 0.4903], ["Ga", 0.8779, 0.8385, 0.9266], ["O", 0.7477, 0.4293, 0.9375], ["O", 0.3879, 0.4003, 0.4528], ["Ga", 0.7637, 0.1257, 0.7218], ["Ga", 0.9042, 0.2503, 0.6461], ["O", 0.0107, 0.9345, 0.7077], ["O", 0.769, 0.5925, 0.5396], ["O", 0.0028, 0.854, 0.9582], ["Be", 0.2054, 0.2607, 0.8632], ["O", 0.7326, 0.4625, 0.6013], ["O", 0.0011, 0.5749, 0.495], ["O", 0.9875, 0.3171, 0.9389], ["Ga", 0.9422, 0.6306, 0.7259], ["O", 0.7428, 0.2585, 0.5225], ["O", 0.6516, 0.7378, 0.7328], ["O", 0.1087, 0.068, 0.9755], ["O", 0.6867, 0.4617, 0.7404], ["O", 0.051, 0.2609, 0.6268], ["O", 0.1274, 0.9652, 0.8532], ["Be", 0.0113, 0.9866, 0.9644], ["O", 0.928, 0.8335, 0.4633], ["Be", 0.8301, 0.524, 0.5753], ["O", 0.2277, 0.7174, 0.8351], ["Be", 0.5771, 0.3856, 0.7465], ["O", 0.5268, 0.393, 0.791], ["Be", 0.3623, 0.8013, 0.5939], ["O", 0.4695, 0.6567, 0.8552], ["O", 0.0035, 0.2231, 0.5458], ["O", 0.7697, 0.1638, 0.9013], ["O", 0.924, 0.0424, 0.4917], ["O", 0.8293, 0.9489, 0.8897], ["Be", 0.1179, 0.1723, 0.7908], ["O", 0.2911, 0.3748, 0.7554], ["O", 0.942, 0.579, 0.945], ["O", 0.2066, 0.1933, 0.5815], ["O", 0.2752, 0.7824, 0.909], ["Ga", 0.5473, 0.6385, 0.6201], ["Ga", 0.1465, 0.6328, 0.7936], ["O", 0.5552, 0.571, 0.5692], ["Be", 0.1374, 0.8775, 0.6196], ["O", 0.5518, 0.3768, 0.5496], ["Ga", 0.259, 0.8904, 0.8704], ["Ga", 0.0434, 0.5047, 0.5426], ["Be", 0.98, 0.9143, 0.5727], ["O", 0.5002, 0.4569, 0.8822], ["O", 0.0979, 0.6436, 0.8966], ["O", 0.3602, 0.5376, 0.683], ["O", 0.5864, 0.5357, 0.6612], ["Ga", 0.5049, 0.0478, 0.7131], ["O", 0.8571, 0.7423, 0.8824], ["Be", 0.3827, 0.8691, 0.7118], ["Be", 0.1552, 0.0613, 0.8844], ["O", 0.8168, 0.6113, 0.6826], ["Ga", 0.7281, 0.7423, 0.6843], ["Be", 0.3422, 0.9554, 0.6353]]}, "definitions": "The barrier for holes is the channel's valence edge less the insulator's, and that for electrons is the insulator's conduction edge less the channel's. By our own rule, the glass's valence edge passes over one filled level for every 20 anions, which in oxides usually puts it 0.2 to 0.7 eV under the highest, and with nitrogen can put it further. Its conduction edge passes over up to as many empty levels that are spread over fewer than ten atoms.", "run_times": ["r²SCAN and HSE06 on the channel's crystal in our DFT code (8 atoms): 28 s on 16 vCPUs (AMD EPYC).", "melt, quench and vibrations of the glass with PET-MAD, 6 runs (135 atoms): 3,420 to 3,479 s each on 4 vCPUs (AMD EPYC).", "r²SCAN relaxation of the glass in our DFT code, 6 runs (135 atoms): 154 to 451 s each on 16 vCPUs (AMD EPYC).", "levels of the glass in our DFT code, once with HSE06 and twice with dielectric-dependent PBE0, 6 runs (135 atoms): 289 to 646 s each on 16 vCPUs (AMD EPYC, Intel Xeon).", "melt and quench of the insulator on the channel with PET-MAD, 10 runs (289 atoms): 1,224 to 2,544 s each on 16 vCPUs (AMD EPYC).", "r²SCAN relaxation of the stack in our DFT code, 10 runs (289 atoms): 226 to 557 s each on 16 vCPUs (AMD EPYC, Intel Xeon)."]}